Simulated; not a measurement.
{"formula": "ScPdCuSn", "space_group": "F-43m", "property": "orbital make-up of the electronic states", "method": {"name": "r²SCAN, with Löwdin's projections of the states", "program": "our DFT code", "known_error": "In our tests on 61 crystals, our DFT code and VASP agreed within 0.05 eV on a centre and 1 point on a share nine times in ten, but another choice of orbitals often changes a share by 10 to 60% of itself, and typically moves a centre by 0.1 eV, or by 0.3 for an early metal's d and 0.7 for a metal's p."}, "notes": ["Our DFT code projects the states on free atoms' orbitals, made orthogonal by Löwdin's method, and our own script averages over energy, so counts and shares are approximate.", "A shell's centre is the mean energy of the middle 80% of its filled states, over all its element's atoms, and its marks are the means around their 10% and 90% points. Its count includes its share of the bonds, so a formally empty shell has one too.", "Energies are from the Fermi level, and states are counted down to −12 eV, or −17 for Sc 3d, Sn 5s and Sn 5p. A shell may have gaps between its marks, so its centre is a mean and needn't be a level. Weight in a distant band can pull a mark far out, and the centre too.", "Densities of states are of both spins, and are converged to about 5%, except beside narrow peaks and in dips. Those at the Fermi level are averaged over about 0.1 eV, so beside a steep edge they take in its tail.", "The rest of the states lies in shells that aren't named, such as most elements' outer s, or in no orbital, as between the atoms. Most metals' empty p shells aren't projected on, so their neighbours' counts and shares take in part of that weight.", "The d shell of Sc is wide enough to take in part of the neighbours' states, so its weight in the filled states and at the Fermi level can be too high.", "These states are calculated without spin–orbit coupling, which would split Sn 5p."], "structure": {"cell": {"a": 6.465}, "sites": [["Sc", "4a", 0, 0, 0], ["Pd", "4c", 0.25, 0.25, 0.25], ["Cu", "4d", 0.75, 0.75, 0.75], ["Sn", "4b", 0.5, 0.5, 0.5]], "relaxed_in": "r²SCAN", "starting_structure": "a calculated one from the Open Quantum Materials Database"}, "values": {"filled_shells": {"Sc 3d": {"electrons_per_atom": 1.9, "centre_eV": -2.36, "lower_mark_eV": -5.8, "upper_mark_eV": -0.3}, "Pd 4d": {"electrons_per_atom": 9.4, "centre_eV": -3.61, "lower_mark_eV": -4.9, "upper_mark_eV": -2.1}, "Cu 3d": {"electrons_per_atom": 9.8, "centre_eV": -3.35, "lower_mark_eV": -4.2, "upper_mark_eV": -2.5}, "Sn 5s": {"electrons_per_atom": 1.4, "centre_eV": -8.31, "lower_mark_eV": -9.6, "upper_mark_eV": -2.9}, "Sn 5p": {"electrons_per_atom": 3.3, "centre_eV": -3.47, "lower_mark_eV": -5.9, "upper_mark_eV": -0.8}}, "states_at_the_fermi_level_per_eV_per_atom": 0.34, "mean_states_per_eV_per_atom_in_ranges_from_the_fermi_level": {"−1.5 to 0 eV": 0.46, "−0.3 to 0 eV": 0.4, "0 to 0.3 eV": 0.28, "0 to 1.5 eV": 0.33}, "shares_at_the_fermi_level_percent": {"Sc 3d": 49, "Sn 5p": 17, "Pd 4d": 11, "Cu 3d": 6, "Sn 5s": 1, "the rest": 15}, "states_at_the_fermi_level_per_eV_per_atom_of_its_element": {"Sc 3d": 0.68, "Pd 4d": 0.15, "Cu 3d": 0.086, "Sn 5s": 0.021, "Sn 5p": 0.23}}, "ground_state": {"method": "r²SCAN", "program": "our DFT code", "energy_above_hull_meV_per_atom": 46, "magnetic_order": "none"}, "notes_on_the_results": {"notes": ["Within 1.5 eV of the Fermi level the density of states, per eV and atom and averaged over about 0.1 eV, is highest (0.60) at the lower end of that range. Within 1.5 eV of the Fermi level it is lowest (0.20) at +0.45 eV."]}, "run_times": {"this_property": ["Our DFT code, r²SCAN single point with density of states (4 atoms, 10×10×10 k-mesh, 18×18×18 k-mesh for the density of states): 21 s on 4 vCPUs (AMD EPYC)."]}}